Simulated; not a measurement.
{"material": "Os(0001) on Mo-ended Mo₃Si(001) (A15 structure)", "family": "metal films on silicides and a germanide", "design": {"metal": "Os(0001)", "substrate": "Mo3Si(001):Mo"}, "interface": "Os(0001) on Mo-ended Mo₃Si(001) (A15 structure)", "metal_structure": "hcp", "model": "A clean film on a clean face, at 0 K. It is strained to a common cell with at least six of its atoms to a layer, and never to a smaller one or a multiple of that, even where the two lattices match, so it usually meets the face at many different sites. The work of adhesion is the work to part them, or twice the metal's surface energy if that is less. The contact angle follows from it by the Young–Dupré equation.", "method": "r²SCAN+rVV10 with PAW at 450 eV, in the DFT code. The learned potential PET-MAD searched for the face's reconstruction and the film's placing, and DFT relaxed the lowest that it found, with the ceramic's lower half held and the film's outer layers rigid. There is no dipole correction. Each material's crystal and surface energy, and an insulator's band edges, were calculated once beforehand, and aren't among this design's timed runs.", "check_against_measurements": {"summary": "No measurement of wetting was found for these crystals, so the values are unchecked. On insulating oxides and halides, the same method's changes were 0.73 J/m² off, against 0.84 for predicting none.", "properties": {}}, "warnings": ["This face's ending names its highest atoms, or an ionic crystal's highest cation, which needn't make up its whole outer plane."], "work_of_adhesion_J_per_m2": 4.14, "work_to_part_J_per_m2": 4.14, "work_to_part_before_sides_relax_J_per_m2": 5.34, "work_to_part_by_PET_MAD_J_per_m2": 3.63, "given_back_as_sides_relax_J_per_m2": {"film": 0.95, "ceramic": 0.26}, "contact_angle_degrees": 82, "metal_surface_energy_J_per_m2": 3.64, "ceramic_surface_energy_mean_of_both_faces_J_per_m2": 3.13, "first_layer_above_highest_ceramic_atom_angstrom": 1.8, "first_layer_to_nearest_ceramic_atom": {"Os–Mo": {"least_angstrom": 2.28, "mean_angstrom": 2.68, "film_atoms": 15, "film_atoms_near_the_least": 7, "near_means_within_angstrom": 0.35}, "Os–Si": {"least_angstrom": 2.47, "mean_angstrom": 3.41, "film_atoms": 15, "film_atoms_near_the_least": 2, "near_means_within_angstrom": 0.35}}, "in_the_top_angstrom_of_a_cell_of_the_bare_face": "1 Mo and 1 Si", "area_angstrom2": 95.0, "film_principal_strains": [0.0098, -0.0283], "angle_as_laid_between_film_shortest_in_plane_bond_and_face_shortest_repeat_degrees": 14.0, "k_mesh": [3, 3, 1], "crystals": ["Mo₃Si is indexed in Pm-3n, with a = 4.874 Å, as DFT relaxed it. It started from the Crystallography Open Database's entry 1539541, which PET-MAD relaxed first."], "structure_relaxed_by_PET_MAD": {"cell_angstrom": [[9.748, 0.0, 0.0], [0.0, 9.748, 0.0], [0.0, 0.0, 27.766]], "elements": ["Mo", "Mo", "Mo", "Mo", "Mo", "Mo", "Mo", "Mo", "Si", "Si", "Si", "Si", "Mo", "Mo", "Mo", "Mo", "Mo", "Mo", "Mo", "Mo", "Mo", "Mo", "Mo", "Mo", "Si", "Si", "Si", "Si", "Mo", "Mo", "Mo", "Mo", "Mo", "Mo", "Mo", "Mo", "Mo", "Mo", "Mo", "Mo", "Si", "Si", "Si", "Si", "Mo", "Mo", "Mo", "Mo", "Mo", "Mo", "Mo", "Mo", "Mo", "Mo", "Mo", "Mo", "Si", "Si", "Si", "Si", "Mo", "Mo", "Mo", "Mo", "Os", "Os", "Os", "Os", "Os", "Os", "Os", "Os", "Os", "Os", "Os", "Os", "Os", "Os", "Os", "Os", "Os", "Os", "Os", "Os", "Os", "Os", "Os", "Os", "Os", "Os", "Os", "Os", "Os", "Os", "Os", "Os", "Os", "Os", "Os", "Os", "Os", "Os", "Os", "Os", "Os", "Os", "Os", "Os", "Os", "Os", "Os", "Os", "Os", "Os", "Os", "Os", "Os", "Os", "Os", "Os", "Os", "Os", "Os", "Os"], "positions_angstrom": [[1.236, 9.747, 5.65], [1.236, 4.873, 5.65], [6.11, 9.747, 5.65], [6.11, 4.873, 5.65], [3.637, 0.001, 5.65], [3.637, 4.875, 5.65], [8.511, 0.001, 5.65], [8.511, 4.875, 5.65], [2.436, 2.437, 5.5], [2.436, 7.311, 5.5], [7.31, 2.437, 5.5], [7.31, 7.311, 5.5], [9.748, 2.437, 6.526], [9.748, 7.311, 6.526], [4.874, 2.437, 6.526], [4.874, 7.311, 6.526], [2.437, 3.648, 7.917], [2.437, 8.522, 7.917], [7.311, 3.648, 7.917], [7.311, 8.522, 7.917], [2.437, 1.226, 7.917], [2.437, 6.1, 7.917], [7.311, 1.226, 7.917], [7.311, 6.1, 7.917], [9.748, 9.748, 7.918], [9.748, 4.874, 7.918], [4.874, 9.748, 7.918], [4.874, 4.874, 7.918], [0.0, 2.437, 9.074], [0.0, 7.311, 9.074], [4.874, 2.437, 9.074], [4.874, 7.311, 9.074], [1.212, -0.011, 10.354], [1.232, 4.869, 10.355], [6.087, 0.002, 10.362], [6.1, 4.886, 10.368], [3.64, -0.012, 10.361], [3.657, 4.871, 10.373], [8.513, 0.002, 10.347], [8.53, 4.884, 10.354], [2.437, 2.432, 10.394], [2.441, 7.302, 10.419], [7.314, 2.45, 10.39], [7.305, 7.324, 10.419], [9.753, 2.436, 11.51], [9.746, 7.306, 11.494], [4.874, 2.44, 11.493], [4.872, 7.311, 11.52], [2.452, 3.629, 12.888], [2.417, 8.513, 12.904], [7.323, 3.707, 12.861], [7.291, 8.586, 12.96], [2.42, 1.17, 12.858], [2.451, 6.036, 12.966], [7.306, 1.241, 12.846], [7.317, 6.112, 12.911], [9.707, -0.008, 12.787], [9.784, 4.864, 12.792], [4.851, 0.003, 12.811], [4.893, 4.898, 12.865], [-0.018, 2.432, 13.838], [-0.005, 7.283, 13.825], [4.908, 2.434, 13.859], [4.843, 7.356, 13.908], [5.985, 8.376, 15.822], [7.845, 10.207, 15.669], [7.155, 12.785, 15.624], [6.507, 15.441, 15.701], [10.505, 9.694, 15.148], [9.767, 12.202, 16.126], [9.0, 14.676, 15.186], [8.394, 7.636, 15.819], [13.005, 8.978, 15.68], [12.367, 11.56, 15.616], [11.651, 14.189, 15.672], [11.161, 7.049, 15.805], [14.98, 10.796, 15.852], [14.26, 13.568, 15.841], [13.575, 15.974, 15.825], [6.937, 7.147, 17.928], [8.938, 9.16, 17.902], [8.173, 11.704, 17.975], [7.629, 14.326, 17.843], [11.522, 8.536, 17.891], [10.907, 11.044, 17.986], [10.234, 13.793, 17.983], [9.558, 16.287, 17.9], [14.098, 7.854, 17.89], [13.437, 10.446, 17.894], [12.77, 13.046, 17.883], [12.137, 15.62, 17.981], [6.355, 9.798, 17.992], [5.658, 12.403, 17.893], [14.782, 15.011, 17.96], [5.869, 8.284, 20.111], [7.818, 10.234, 20.111], [7.169, 12.833, 20.111], [6.519, 15.433, 20.111], [10.418, 9.584, 20.111], [9.768, 12.184, 20.111], [9.118, 14.783, 20.111], [8.468, 7.634, 20.111], [13.018, 8.934, 20.111], [12.368, 11.534, 20.111], [11.718, 14.133, 20.111], [11.068, 6.984, 20.111], [14.967, 10.884, 20.111], [14.317, 13.483, 20.111], [13.667, 16.083, 20.111], [6.952, 7.201, 22.266], [8.902, 9.151, 22.266], [8.252, 11.75, 22.266], [7.602, 14.35, 22.266], [11.501, 8.501, 22.266], [10.851, 11.1, 22.266], [10.201, 13.7, 22.266], [9.552, 16.299, 22.266], [14.101, 7.851, 22.266], [13.451, 10.45, 22.266], [12.801, 13.05, 22.266], [12.151, 15.65, 22.266], [6.302, 9.801, 22.266], [5.652, 12.4, 22.266], [14.75, 15.0, 22.266]]}, "structure_relaxed_by_DFT": {"cell_angstrom": [[9.748, 0.0, 0.0], [0.0, 9.748, 0.0], [0.0, 0.0, 27.766]], "elements": ["Mo", "Mo", "Mo", "Mo", "Mo", "Mo", "Mo", "Mo", "Si", "Si", "Si", "Si", "Mo", "Mo", "Mo", "Mo", "Mo", "Mo", "Mo", "Mo", "Mo", "Mo", "Mo", "Mo", "Si", "Si", "Si", "Si", "Mo", "Mo", "Mo", "Mo", "Mo", "Mo", "Mo", "Mo", "Mo", "Mo", "Mo", "Mo", "Si", "Si", "Si", "Si", "Mo", "Mo", "Mo", "Mo", "Mo", "Mo", "Mo", "Mo", "Mo", "Mo", "Mo", "Mo", "Si", "Si", "Si", "Si", "Mo", "Mo", "Mo", "Mo", "Os", "Os", "Os", "Os", "Os", "Os", "Os", "Os", "Os", "Os", "Os", "Os", "Os", "Os", "Os", "Os", "Os", "Os", "Os", "Os", "Os", "Os", "Os", "Os", "Os", "Os", "Os", "Os", "Os", "Os", "Os", "Os", "Os", "Os", "Os", "Os", "Os", "Os", "Os", "Os", "Os", "Os", "Os", "Os", "Os", "Os", "Os", "Os", "Os", "Os", "Os", "Os", "Os", "Os", "Os", "Os", "Os", "Os", "Os", "Os"], "positions_angstrom": [[1.236, 9.747, 5.65], [1.236, 4.873, 5.65], [6.11, 9.747, 5.65], [6.11, 4.873, 5.65], [3.637, 0.001, 5.65], [3.637, 4.875, 5.65], [8.511, 0.001, 5.65], [8.511, 4.875, 5.65], [2.436, 2.437, 5.5], [2.436, 7.311, 5.5], [7.31, 2.437, 5.5], [7.31, 7.311, 5.5], [9.748, 2.437, 6.526], [9.748, 7.311, 6.526], [4.874, 2.437, 6.526], [4.874, 7.311, 6.526], [2.437, 3.648, 7.917], [2.437, 8.522, 7.917], [7.311, 3.648, 7.917], [7.311, 8.522, 7.917], [2.437, 1.226, 7.917], [2.437, 6.1, 7.917], [7.311, 1.226, 7.917], [7.311, 6.1, 7.917], [9.748, 9.748, 7.918], [9.748, 4.874, 7.918], [4.874, 9.748, 7.918], [4.874, 4.874, 7.918], [0.0, 2.437, 9.074], [0.0, 7.311, 9.074], [4.874, 2.437, 9.074], [4.874, 7.311, 9.074], [1.212, -0.017, 10.375], [1.237, 4.864, 10.364], [6.085, 0.0, 10.379], [6.1, 4.884, 10.387], [3.646, -0.011, 10.385], [3.664, 4.871, 10.384], [8.512, -0.001, 10.367], [8.537, 4.886, 10.374], [2.433, 2.415, 10.37], [2.441, 7.292, 10.401], [7.314, 2.455, 10.365], [7.309, 7.328, 10.414], [9.749, 2.431, 11.472], [9.749, 7.304, 11.469], [4.874, 2.441, 11.457], [4.876, 7.308, 11.495], [2.456, 3.61, 12.818], [2.431, 8.48, 12.88], [7.316, 3.696, 12.882], [7.271, 8.587, 13.041], [2.416, 1.167, 12.888], [2.479, 6.022, 12.988], [7.291, 1.255, 12.798], [7.319, 6.129, 12.889], [9.688, -0.032, 12.806], [9.811, 4.864, 12.814], [4.842, -0.002, 12.88], [4.91, 4.891, 12.914], [-0.036, 2.418, 13.79], [0.008, 7.274, 13.798], [4.885, 2.435, 13.799], [4.855, 7.339, 13.863], [5.989, 8.385, 15.786], [7.83, 10.233, 15.651], [7.157, 12.786, 15.622], [6.496, 15.442, 15.658], [10.494, 9.666, 15.141], [9.77, 12.211, 16.066], [8.996, 14.69, 15.195], [8.388, 7.66, 15.776], [13.009, 8.99, 15.637], [12.378, 11.592, 15.606], [11.67, 14.186, 15.667], [11.174, 7.057, 15.769], [14.957, 10.814, 15.834], [14.272, 13.559, 15.815], [13.568, 15.977, 15.795], [6.935, 7.171, 17.879], [8.92, 9.168, 17.885], [8.186, 11.728, 17.936], [7.615, 14.344, 17.819], [11.508, 8.554, 17.848], [10.897, 11.069, 17.949], [10.222, 13.794, 17.94], [9.548, 16.315, 17.886], [14.084, 7.87, 17.872], [13.424, 10.455, 17.869], [12.772, 13.061, 17.871], [12.122, 15.639, 17.938], [6.34, 9.811, 17.944], [5.656, 12.422, 17.869], [14.768, 15.026, 17.919], [5.86, 8.303, 20.041], [7.809, 10.252, 20.041], [7.159, 12.852, 20.041], [6.509, 15.451, 20.041], [10.409, 9.602, 20.041], [9.759, 12.202, 20.041], [9.109, 14.801, 20.041], [8.459, 7.653, 20.041], [13.008, 8.952, 20.041], [12.358, 11.552, 20.041], [11.708, 14.152, 20.041], [11.058, 7.003, 20.041], [14.958, 10.902, 20.041], [14.308, 13.502, 20.041], [13.658, 16.101, 20.041], [6.943, 7.219, 22.197], [8.892, 9.169, 22.197], [8.242, 11.769, 22.197], [7.593, 14.368, 22.197], [11.492, 8.519, 22.197], [10.842, 11.119, 22.197], [10.192, 13.718, 22.197], [9.542, 16.318, 22.197], [14.091, 7.869, 22.197], [13.442, 10.469, 22.197], [12.792, 13.068, 22.197], [12.142, 15.668, 22.197], [6.293, 9.819, 22.197], [5.643, 12.418, 22.197], [14.741, 15.018, 22.197]]}, "run_times": ["search of a film's placings with PET-MAD (124 atoms): 119 s on 16 vCPUs (AMD EPYC).", "r²SCAN+rVV10 relaxation of a slab, 5 runs (60 to 124 atoms): 56 to 568 s each on 16 vCPUs (AMD EPYC)."]}